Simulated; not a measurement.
{"step": "Ta(NH)Cl2* + H* → Ta(NH)Cl* + HCl*", "face": "ε-TaN(10-11)", "about": "Part of a network of reactions for the thermal atomic layer deposition of TaN on itself. The slab was cut from the crystal at rev-vdW-DF2's lattice (a = 5.210, c = 2.913 Å), and is 9.2 Å thick, with its lowest 58% of atoms held and N outermost. In rev-vdW-DF2 it had the lowest surface energy of 12 endings with the film's own formula, of 4 low-index faces that aren't polar, each in its smallest cell. In rev-vdW-DF2's tests of this slab with Cl, CO and an adatom, a finer k-mesh than the energies' moved an energy of adsorption by up to 0.02 eV (0.7%), a wider cell (where the site was the same) by 0.006 eV (0.3%), and more held layers by 0.03 eV (1.1%), where the percentages are of those energies' mean size. Vibrations are taken on a rigid slab, so by the reduced mass the stretch of a bond to one of its N, other than H's, can be a quarter or more too low. The film is taken to be this form of the crystal, though it may grow in another, or be amorphous.", "method": "Plane-wave PAW DFT in our DFT code. rev-vdW-DF2 made the structures and vibrations, from starts that learned potentials proposed, and r²SCAN+rVV10, optB88-vdW and RPBE are single points on those structures. optB88-vdW is close kin to rev-vdW-DF2, so their agreement shows little, and RPBE has no dispersion, so it binds large fragments too weakly. A star marks what is adsorbed. Each fragment is alone in its cell on a clean face, where a film that grows is crowded and rough. Energies are electronic, with no zero-point energy unless they say so. The slab is Ta48N48, with its lowest 56 atoms held, in a cell of 1.12 nm² by 25 Å, with a dipole correction. Its k-mesh is 2×2 shifted for structures and 3×3 shifted for energies, which are extrapolated from a Gaussian smearing of 0.2 eV. Each energy had a search for lower electronic states. rev-vdW-DF2's also tested for a magnet, and the other methods have spin only where it found one. Wavenumbers are with the slab held still, so by the reduced mass the stretch of a bond to one of its atoms is too low, by up to about half where that atom is much the lighter. Reactants and products are each at their lowest found, and apart, from runs that aren't among those timed here. Atoms count as bonded within 1.22 times the sum of their covalent radii plus 0.1 Å, and hollows of different stacking aren't told apart.", "search": "The learned potential PET-MAD began 18 scans and 40 guesses with the bonds half made, and refined the lowest, which it also tried at 24 other places. Another learned potential climbed from 32 copies of the lowest tops. A second search began from a low pose of Ta(NH)Cl2* that DFT had relaxed. DFT tried 3 of the lowest paths, and a lower one may exist. Moves between sites and conformers are taken to be faster than the step. One calculator jumped between all these structures, which is the likely cause of any warning on its trajectory's energy.", "known_errors": ["Against 15 barriers of small molecules on Ru, Rh, Ir and NiAl, derived from measurements (three are those of functionals that match molecular beams, one of them RPBE), the mean absolute error was 0.41 eV (46% of the mean size) in rev-vdW-DF2, 0.50 (55%) in r²SCAN+rVV10, 0.35 (39%) in optB88-vdW and 0.16 (18%) in RPBE. On average rev-vdW-DF2 put the 7 from the gas 0.56 eV (77%) too low, the 5 splittings on the surface 0.29 eV (31%) too low and the 3 recombinations 0.28 eV (22%) too high. In rev-vdW-DF2, 29 differences between them of over 0.2 eV (0.87 on average) were 58% off, and 86% had the right sign. So rev-vdW-DF2 missed our pass mark (0.2 eV and 25%, with differences under 50% off and 85% right in sign). RPBE met it. Trends between faces are barely tested. No measured case had a halogen, a precursor or a large ligand, or was on Mo or a silicide.", "In all 26 whole reactions that were checked against tabulated enthalpies (of metal halides, carbonyls and RuO₄), all four methods put the way from the gaseous precursor to the film too far uphill, by a mean 1.6 to 1.9 eV a molecule (47% to 57% of the mean size). Their spread doesn't show this error, and how it's shared among the steps is unknown.", "A random 162 steps were searched again on PET-MAD alone, about three times as hard and from another seed. In rev-vdW-DF2 its top was over 0.1 eV lower (about 14% of a typical barrier) in 24, and that much higher in 11. Only 10 of the lower ones were converged saddles that lead to the products, and those were at most 0.5 eV lower.", "As a test of the program alone, VASP made r²SCAN+rVV10 single points on the same structures for 1099 steps of smaller fragments without spin. Its barriers differed from our DFT code's by a mean 0.004 eV (0.6% of their mean size), and by at most 0.03."], "outcome": "The top is a saddle that was converged on DFT's forces, with a negative curvature along its mode. DFT relaxations from its two sides gave the structures before and after it. Those could stop at 0.05 eV/Å, so either may be a shelf and no true minimum. The saddle's mode hardly changes the reacting Ta–Cl or Cl–H distance, so it's mainly another motion, such as a turn, a slide or an approach to the slab.", "top_above_the_reactants_eV": {"r²SCAN+rVV10": 3.92, "optB88-vdW": 3.71, "RPBE": 3.36}, "rates": {"about": "By transition-state theory, at kT/h over the highest in free energy of the top and the two sides, with no tunnelling, diffusion or count of equivalent paths. Where two fragments meet, a constant is per site, and is to be multiplied by both coverages. The adsorbate's atoms vibrate harmonically on a rigid slab, with imaginary modes and those under 50 cm⁻¹ raised to that, which understates the entropy of what is loosely bound.", "°C": [200, 300, 400], "forward": {"rev-vdW-DF2_zero_point_change_to_the_top_eV": -0.05, "rev-vdW-DF2_prefactor_over_the_top_at_300_°C_per_s": "1.3e+14", "log10_rate_constant_per_s": {"rev-vdW-DF2": [-24.7, -17.8, -13.0], "r²SCAN+rVV10": [-27.3, -20.0, -14.8], "optB88-vdW": [-25.0, -18.1, -13.2], "RPBE": [-21.3, -15.0, -10.6], "range": [6.0, 5.0, 4.2], "range_without_RPBE": [2.6, 2.2, 1.8]}}}, "in_rev-vdW-DF2": {"apart": {"Ta(NH)Cl2*": "Ta to 1 N and 4 Ta; Cl to 1 Ta; N to 2 Ta", "H*": "H to 2 Ta", "Ta(NH)Cl*": "Ta to 1 N and 4 Ta; N to 2 Ta"}, "along_the_path": {"before": {"eV_against_the_top_on_the_structures_mesh": -2.54, "parting_Ta1–Cl2_Å": 2.6, "forming_Cl2–H6_Å": 2.54, "bonded": "Ta to 1 N and 4 Ta; Cl to 1 Ta; N to 1 Ta; H to 1 Ta"}, "top": {"eV_against_the_top_on_the_structures_mesh": 0.0, "parting_Ta1–Cl2_Å": 4.11, "forming_Cl2–H6_Å": 1.31, "bonded": "Ta to 1 N and 4 Ta; Cl to 1 Ta; N to 1 Ta"}, "after": {"eV_against_the_top_on_the_structures_mesh": -0.11, "parting_Ta1–Cl2_Å": 4.03, "forming_Cl2–H6_Å": 1.34, "bonded": "Ta to 1 N and 4 Ta; Cl to 1 Ta; N to 1 Ta"}}, "at_the_top": {"bonds_to_the_slab_Å": {"Ta1–N(s)": [2.03], "Ta1–Ta(s)": [2.83, 2.89, 3.36, 3.54], "Cl2–Ta(s)": [2.74], "N4–Ta(s)": [2.1]}, "own_bonds_Å": {"Ta1–Cl3": 2.33, "Ta1–N4": 1.92, "N4–H5": 1.02, "Cl2–H6": 1.31}, "bader_charge_e": -0.16, "bader_charges_e": {"Ta1": 1.43, "Cl2": -0.31, "Cl3": -0.62, "N4": -1.35, "H5": 0.4, "H6": 0.3}, "work_function_eV": {"clean": 4.28, "with_it": 4.22}, "d_band_centre_of_the_bonded_atoms_when_clean_eV": 0.9, "largest_move_of_a_slab_atom_Å": 0.2, "wavenumbers_cm-1": "202i 40 51 73 94 97 117 143 160 206 279 354 405 473 656 711 2615 3444", "structure_Å": "Ta1 0.00 0.00 1.37; Cl2 -1.18 3.88 2.01; Cl3 0.58 1.20 3.27; N4 -1.04 -1.61 1.48; H5 -1.91 -1.89 1.93; H6 -1.58 2.71 2.44; Ta(s) 0.84 0.46 -1.30; Ta(s) -2.55 0.42 -0.78; Ta(s) -0.51 -2.16 -0.48; Ta(s) -0.44 3.00 -0.47; N(s) 1.24 -1.07 0.16"}}, "notes": ["HCl* has no energy, as it relaxed to Cl* + H*."], "run_times": ["a search for a fragment's poses with the learned potential PET-MAD (101 atoms): 593 s on 16 vCPUs (AMD EPYC).", "a search for a step's saddles with the learned potential PET-MAD, 2 runs (102 atoms): 817 to 2,107 s each on 16 vCPUs (Intel Xeon).", "rev-vdW-DF2 search for a saddle and its ends in our DFT code, with the learned potential PET-MAD choosing the steps, 2 runs (102 atoms): 1,222 to 2,539 s each on 16 vCPUs (AMD EPYC).", "rev-vdW-DF2 relaxation of a slab in our DFT code (96 atoms): 72 s on 16 vCPUs (AMD EPYC).", "rev-vdW-DF2 single point on a slab in our DFT code, with a search for lower electronic states, 3 runs (96 to 102 atoms): 51 to 1,833 s each on 16 vCPUs (Intel Xeon).", "r²SCAN+rVV10 single point on a slab in our DFT code, with a search for lower electronic states, 2 runs (96 to 102 atoms): 224 to 514 s each on 16 vCPUs (AMD EPYC, Intel Xeon).", "optB88-vdW single point on a slab in our DFT code, with a search for lower electronic states, 2 runs (96 to 102 atoms): 78 to 113 s each on 16 vCPUs (AMD EPYC).", "RPBE single point on a slab in our DFT code, with a search for lower electronic states, 2 runs (96 to 102 atoms): 141 to 153 s each on 16 vCPUs (Intel Xeon).", "searches for saddles and their ends with a learned potential, and not DFT (102 atoms): 47 s on one shared H100.", "rev-vdW-DF2 force constants of an adsorbate by finite differences in our DFT code (102 atoms): 890 s on 16 vCPUs (AMD EPYC)."]}